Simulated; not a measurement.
{"subject": "Segregation of Mo to the coincidence interface of Rh(111) with two sheets of graphene", "series": ["Guests at the coincidence interface of Rh(111) with two sheets of graphene, in which the guest changes", "Mo at the interfaces of Rh (fcc), in which the other material or the faces that meet changes"], "method": "Plane-wave PAW r²SCAN+rVV10 in our DFT code, at a cutoff of 450 eV, with no spin–orbit coupling, zero-point energy or entropy. The periodic cell has 155 sites and one guest for every 0.81 nm² of the interface, 9.7 Å from its images. Its size is fixed, and its second interface, whose atoms are held, is 15.8 Å away across the Rh. The learned potential PET-MAD proposed forms at the interface from 25 starts. r²SCAN+rVV10 relaxed 7 of those forms, mostly the likeliest to be lowest. The perfect crystal, in a cell of 108 sites, was searched likewise. The starts had the guest both on sites and in holes, and an atom that it replaces goes to the perfect crystal. A guest beside a vacancy wasn't tried, and a large one may lie lower there. Nor was it tried on the sites of the C or inside that, where it may lie lower. Relaxations ran to 0.015 eV/Å, looser than the program's default, on 6 k-points with a Gaussian smearing of 0.25 eV. Each energy is a single point on 35 k-points, at a smearing of 0.15 eV, with a search for lower electronic states, extrapolated to no smearing. In those the program solves a few k-points and interpolates to the rest, which isn't its default, and the search's trials take a coarser mesh. The other cells' meshes are about as dense. The other methods are such single points on r²SCAN+rVV10's lowest structures, scaled to their own volume of Rh: rev-vdW-DF2 (390 eV, lengths × 1.0064) and RPBE+D4 (390 eV, lengths × 0.995). Neighbours are an element's atoms up to 1.25 times as far as its nearest. A segregation energy is a form's energy less that of the guest's lowest form in the perfect crystal, so a negative one means that the interface binds it. Whether the guest would dissolve or precipitate isn't tested.", "known_errors": "In our tests on 6 cases at interfaces, twice the area moved the lowest segregation energy by 0.04 eV on average (8% of the mean size, and at most 0.11 eV), and the change in the work of separation by 0.07 eV on average (8% of the mean size, and at most 0.18 eV). Harder searches on other potentials found a form over 0.05 eV lower, in the bulk or at the interface, in none of 20 random cases, and on the faces in 4 of 20. None of those tests had a compound wire or SiO2. ", "lab_check": "Too few measurements could be compared to pass or fail our segregation energies at interfaces. Against the only one, a loosely measured enthalpy at Al's interface with Al₂O₃, r²SCAN bound the guest too weakly, by 57% of the measured size.", "clean_interface": {"method": "r²SCAN+rVV10", "surface_cells_of_wire_and_partner": [13, 16], "angle_between_their_shortest_lattice_vectors_deg": 13.9, "wire_strain_percent": 0, "partner_principal_strains_percent": [-1.6, -1.6], "wire_thickness_A": 15.8, "partner_thickness_A": 6.4, "wire_atoms_in_a_full_layer": 13, "wire_atoms_added_at_the_interface": 0, "wires_outer_layers": [{"atoms": 13, "spacing_from_the_partners_first_layer_A": 3.16}], "pairs_across_the_interface": {"Rh-C": {"shortest_A": 2.91}}, "work_of_separation_J_m2": 0.61, "work_of_parting_one_layer_within_the_wire_J_m2": 5.23, "found_by": "learned potentials' searches over translations and the number of the wire's atoms, with the lowest forms relaxed in r²SCAN+rVV10. The orientation and termination were chosen, and the interface was kept sharp."}, "doubts": ["Some of these results are doubtful; see the notes after them."], "in_the_perfect_crystal": [{"form": "in place of Rh", "r²SCAN+rVV10": {"site_without_the_guest": {"neighbours": "12 Rh at a mean 2.68 Å", "Voronoi_volume_A3": 13.6}, "guest_to_neighbours_A": {"Rh": [2.66, 2.66, 2.66, 2.66, 2.66, 2.66, 2.66, 2.66, 2.66, 2.66, 2.66, 2.67]}, "guest_Voronoi_volume_A3": 13.4, "largest_move_of_the_host_A": 0.02, "guest_Bader_charge_e": 1.09, "guest_Hirshfeld_moment_muB": 0.0}, "rev-vdW-DF2": {"guest_Hirshfeld_moment_muB": 0.0}, "RPBE+D4": {"guest_Hirshfeld_moment_muB": 0.0}}], "at_the_interface": [{"form": "in place of Rh, 3.7 Å from the plane", "such_places_per_nm2": 3.71, "r²SCAN+rVV10": {"site_without_the_guest": {"neighbours": "12 Rh at a mean 2.67 Å", "Voronoi_volume_A3": 13.4}, "guest_to_neighbours_A": {"Rh": [2.59, 2.59, 2.59, 2.65, 2.65, 2.65, 2.65, 2.66, 2.66, 2.72, 2.72, 2.72]}, "guest_Voronoi_volume_A3": 13.2, "largest_move_of_the_host_A": 0.04, "guest_Bader_charge_e": 1.14, "guest_Hirshfeld_moment_muB": 0.0, "segregation_energy_eV": -0.4}, "rev-vdW-DF2": {"guest_Hirshfeld_moment_muB": 0.0}, "RPBE+D4": {"guest_Hirshfeld_moment_muB": 0.0}}, {"form": "in place of Rh, 3.7 Å from the plane", "such_places_per_nm2": 3.71, "r²SCAN+rVV10": {"site_without_the_guest": {"neighbours": "12 Rh at a mean 2.67 Å", "Voronoi_volume_A3": 13.4}, "guest_to_neighbours_A": {"Rh": [2.59, 2.6, 2.6, 2.65, 2.65, 2.65, 2.65, 2.65, 2.65, 2.71, 2.72, 2.72]}, "guest_Voronoi_volume_A3": 13.2, "largest_move_of_the_host_A": 0.05, "guest_Bader_charge_e": 1.14, "guest_Hirshfeld_moment_muB": 0.0, "segregation_energy_eV": -0.38}}, {"form": "in place of Rh, 3.7 Å from the plane (the tightest site)", "such_places_per_nm2": 3.71, "r²SCAN+rVV10": {"site_without_the_guest": {"neighbours": "12 Rh at a mean 2.67 Å", "Voronoi_volume_A3": 13.4}, "guest_to_neighbours_A": {"Rh": [2.59, 2.59, 2.6, 2.65, 2.65, 2.65, 2.65, 2.66, 2.66, 2.71, 2.72, 2.72]}, "guest_Voronoi_volume_A3": 13.2, "largest_move_of_the_host_A": 0.09, "guest_Bader_charge_e": 1.14, "guest_Hirshfeld_moment_muB": 0.0, "segregation_energy_eV": -0.37}}, {"form": "in place of Rh, 3.7 Å from the plane", "such_places_per_nm2": 1.24, "r²SCAN+rVV10": {"site_without_the_guest": {"neighbours": "12 Rh at a mean 2.67 Å", "Voronoi_volume_A3": 13.4}, "guest_to_neighbours_A": {"Rh": [2.59, 2.6, 2.6, 2.65, 2.65, 2.65, 2.65, 2.65, 2.65, 2.71, 2.71, 2.71]}, "guest_Voronoi_volume_A3": 13.2, "largest_move_of_the_host_A": 0.04, "guest_Bader_charge_e": 1.14, "guest_Hirshfeld_moment_muB": 0.0, "segregation_energy_eV": -0.37}}, {"form": "in place of Rh, 3.7 Å from the plane", "such_places_per_nm2": 3.71, "r²SCAN+rVV10": {"site_without_the_guest": {"neighbours": "12 Rh at a mean 2.67 Å", "Voronoi_volume_A3": 13.4}, "guest_to_neighbours_A": {"Rh": [2.6, 2.6, 2.6, 2.65, 2.65, 2.65, 2.65, 2.65, 2.65, 2.72, 2.72, 2.72]}, "guest_Voronoi_volume_A3": 13.2, "largest_move_of_the_host_A": 0.08, "guest_Bader_charge_e": 1.14, "guest_Hirshfeld_moment_muB": 0.0, "segregation_energy_eV": -0.37}}, {"form": "in place of Rh, 1.6 Å from the plane", "such_places_per_nm2": 1.24, "r²SCAN+rVV10": {"site_without_the_guest": {"neighbours": "9 Rh at a mean 2.68 Å and 4 C at a mean 3.20 Å", "Voronoi_volume_A3": 15.5}, "guest_to_neighbours_A": {"Rh": [2.56, 2.56, 2.56, 2.66, 2.67, 2.67, 2.68, 2.68, 2.68], "C": [3.02, 3.38, 3.39, 3.41]}, "guest_Voronoi_volume_A3": 15.1, "largest_move_of_the_host_A": 0.04, "guest_Bader_charge_e": 0.99, "guest_Hirshfeld_moment_muB": 0.0, "segregation_energy_eV": 0.5}}, {"form": "in place of Rh, 1.6 Å from the plane (the roomiest site)", "such_places_per_nm2": 3.71, "r²SCAN+rVV10": {"site_without_the_guest": {"neighbours": "9 Rh at a mean 2.67 Å and 9 C at a mean 3.74 Å", "Voronoi_volume_A3": 16.2}, "guest_to_neighbours_A": {"Rh": [2.55, 2.55, 2.55, 2.66, 2.66, 2.66, 2.66, 2.66, 2.67], "C": [3.47, 3.59, 3.6, 3.75, 3.8, 3.85, 3.98, 4.18, 4.26]}, "guest_Voronoi_volume_A3": 15.9, "largest_move_of_the_host_A": 0.05, "guest_Bader_charge_e": 0.98, "guest_Hirshfeld_moment_muB": 0.0, "segregation_energy_eV": 0.5}}], "lowest_form": {"segregation_energy_eV": {"r²SCAN+rVV10": -0.4, "rev-vdW-DF2": -0.36, "RPBE+D4": -0.4}, "agreement": "The methods agree on the sign. In r²SCAN+rVV10, rev-vdW-DF2 and RPBE+D4 the interface binds the guest. They span 0.04 eV, or 10% of the largest.", "second_code": "On the same structures and the relaxations' k-points, VASP's r²SCAN+rVV10 differs from our DFT code's by -0.003 eV, or 0.7% of the value."}, "cohesion": {"method": "The cell is parted between its two materials by 13 Å of vacuum, with a dipole correction, and relaxed. The change in the work of separation is the guest's energy on the faces less that in its lowest form at the interface (Rice and Wang's measure), so a positive one strengthens it and a negative one embrittles it. This is ideal brittle parting, with no plasticity, and it matters only as far as the guest gathers there. r²SCAN+rVV10 relaxed 5 of the potential's forms on the faces. The two materials stay joined at the cell's second interface.", "lab_check": "This sort missed its lab check, of the sign of a guest's effect on adhesion. With the guest in the lowest form that counted on either face, r²SCAN (in some cases r²SCAN+rVV10) had the right sign in 12 of 13 cases where it lowers a measured adhesion, and in 6 of 11 where it raises one (3 of 11 before we found values on oxides' faces unsound, and stopped counting them). With the guest kept on the wire's face those were 9 of 13 and 9 of 11. Most of the measurements are loose, and a bare face can be far more reactive than a real one.", "doubts": ["Some of these results are doubtful; see the notes after them."], "with_the_guest_on_the_face_of_the_wire": {"form": "in place of Rh, 2.1 Å beneath the outermost plane of the face of Rh", "r²SCAN+rVV10": {"site_without_the_guest": {"neighbours": "12 Rh at a mean 2.67 Å", "Voronoi_volume_A3": 13.4}, "guest_to_neighbours_A": {"Rh": [2.59, 2.59, 2.59, 2.65, 2.65, 2.65, 2.65, 2.65, 2.65, 2.72, 2.72, 2.73]}, "guest_Voronoi_volume_A3": 13.2, "largest_move_of_the_host_A": 0.43, "guest_Bader_charge_e": 1.14, "guest_Hirshfeld_moment_muB": 0.02, "change_in_work_function_eV": -0.05, "segregation_energy_eV": -0.37}, "rev-vdW-DF2": {"guest_Hirshfeld_moment_muB": 0.0}, "RPBE+D4": {"guest_Hirshfeld_moment_muB": 0.0}, "change_in_work_of_separation_eV_per_guest": {"r²SCAN+rVV10": 0.03, "rev-vdW-DF2": 0.02, "RPBE+D4": 0.07}, "at_this_coverage": {"r²SCAN+rVV10": {"J_m2": 0.01, "percent_of_the_clean_work": 1.0}}, "agreement": "In RPBE+D4 it raises the work of separation of the interface. In r²SCAN+rVV10 and rev-vdW-DF2 the value is within 0.05 eV of zero. They span 0.05 eV, or 71% of the largest."}, "with_the_guest_on_the_face_of_the_other_material": {"form": "added, 2.5 Å beyond the outermost plane of the face of C", "r²SCAN+rVV10": {"guest_to_neighbours_A": {"C": [2.52, 2.92, 2.93, 2.96]}, "largest_move_of_the_host_A": 0.46, "guest_Bader_charge_e": 0.26, "guest_Hirshfeld_moment_muB": 5.37, "change_in_work_function_eV": 0.19, "segregation_energy_eV": 6.7}, "rev-vdW-DF2": {"guest_Hirshfeld_moment_muB": 5.29}, "RPBE+D4": {"guest_Hirshfeld_moment_muB": 5.3}, "change_in_work_of_separation_eV_per_guest": {"r²SCAN+rVV10": 7.1, "rev-vdW-DF2": 7.75, "RPBE+D4": 7.38}, "at_this_coverage": {"r²SCAN+rVV10": {"J_m2": 1.41, "percent_of_the_clean_work": 230.9}}, "agreement": "The methods agree on the sign. In r²SCAN+rVV10, rev-vdW-DF2 and RPBE+D4 it raises the work of this parting, which isn't the easiest. They span 0.65 eV, or 8% of the largest."}, "notes_on_the_results": {"doubts": ["The host's moves on the faces count from a stored cell, which moves by up to 0.3 Å with no guest.", "In r²SCAN+rVV10, on the faces, the cell without the guest is magnetic, which may be an artefact.", "In RPBE+D4, on the faces, the program questioned a state or an energy (dispersion_reference_change)."]}}, "structure": {"about": "The lowest form at the interface, relaxed in r²SCAN+rVV10, in Å, from the guest outwards. The interface is normal to z.", "cell": [[9.375, 2.32, 0.0], [-6.696, 6.959, 0.0], [0.0, 0.0, 22.198]], "atoms": "Mo 0.00 0.00 0.00; Rh 1.33 -0.77 2.08; Rh 0.00 1.54 2.08; Rh -1.33 -0.76 2.09; Rh -2.65 0.00 -0.08; Rh -1.33 -2.30 -0.08; Rh -1.32 2.30 -0.09; Rh 1.33 -2.30 -0.09; Rh 1.33 2.30 -0.08; Rh 2.66 0.00 -0.08; Rh -1.33 0.77 -2.25; Rh 0.00 -1.53 -2.25; Rh 1.33 0.77 -2.25; Rh 2.68 1.54 2.07; Rh -2.67 1.55 2.08; Rh 0.01 -3.09 2.08; Rh -2.67 -1.55 -2.25; Rh 2.68 -1.54 -2.25; Rh 0.00 3.09 -2.25; Rh 2.68 -3.10 2.06; Rh 4.03 -0.78 2.06; Rh -1.35 3.87 2.07; Rh 1.35 3.88 2.06; Rh -4.03 -0.78 2.06; Rh -2.68 -3.10 2.08; Rh -4.00 2.30 -0.09; Rh 4.01 -2.30 -0.09; Rh -1.34 -3.86 -2.24; Rh -2.68 3.09 -2.24; Rh -4.02 0.77 -2.24; Rh 1.34 -3.86 -2.24; Rh 4.02 0.78 -2.24; Rh 2.68 3.10 -2.25; Rh -1.33 -0.77 -4.45; Rh 0.00 1.55 -4.45; Rh 1.34 -0.77 -4.45; Rh -5.38 0.00 -0.08; C 0.36 -0.17 5.37; Rh 5.38 0.00 -0.08; C -0.98 0.22 5.31; Rh -2.69 1.55 -4.46; Rh 0.01 -3.11 -4.46; Rh 2.69 1.55 -4.46; C 0.69 -1.52 5.30; C -1.98 -0.75 5.17; C 1.36 0.80 5.41; C -1.32 1.57 5.31; C -0.31 -2.49 5.17; C -1.65 -2.10 5.09; C 1.03 2.15 5.36; C -0.31 2.54 5.29; Rh -5.35 1.54 2.06; C 2.03 -1.91 5.30; C 2.70 0.41 5.35; Rh 5.36 -1.54 -2.24; Rh -4.01 -0.77 -4.44; Rh 2.68 -3.09 -4.44; Rh -1.34 3.86 -4.44; Rh 1.34 3.86 -4.45; Rh 4.01 -0.77 -4.45; Rh -2.67 -3.09 -4.45; C -3.32 -0.36 5.18; C 3.04 -0.94 5.28; C -2.65 1.96 5.27; C 0.02 -3.84 5.17; C -2.66 -3.07 5.01; C 2.03 3.12 5.29; C -3.66 0.99 5.25; C -0.65 3.89 5.15; C 3.71 1.38 5.29; C 2.37 -3.26 5.26; Rh 0.00 0.00 -6.65; C -4.33 -1.33 5.16; C 4.37 -1.33 5.15; C -2.99 3.31 5.25; Rh -6.68 2.34 -0.08; Rh 6.69 -2.34 -0.08; Rh -5.35 1.55 -4.44; Rh -2.67 0.00 -6.64; Rh -1.33 2.32 -6.64; Rh 1.34 -2.31 -6.65; Rh -1.34 -2.32 -6.64; Rh 1.34 2.32 -6.65; Rh 2.68 0.00 -6.65; C -5.00 1.38 5.27; C 5.38 -0.36 5.08; C 4.71 -2.68 5.16; C -5.33 2.73 5.25; C -6.00 0.41 5.30; Rh -4.01 2.32 -6.64; Rh 4.02 -2.32 -6.64; Rh -5.36 -0.01 -6.64; Rh 5.36 0.00 -6.64; C -0.67 -1.16 8.46; C -1.67 -2.12 8.21; C -1.01 0.18 8.66; C 0.66 -1.55 8.65; C -3.01 -1.73 8.21; C 7.06 -2.11 5.08; Rh 0.01 -1.54 -8.81; Rh 1.34 0.77 -8.82; Rh -1.34 0.78 -8.82; C -2.34 0.57 8.65; C -0.01 1.17 8.91; C -0.33 2.53 8.65; C -1.33 -3.48 8.21; C 1.34 0.77 8.94; C 1.68 -0.60 8.91; C -3.34 -0.39 8.46; C 0.67 3.48 8.46; C 0.99 -2.90 8.66; C 3.03 -0.97 8.66; C -1.66 2.91 8.66; C 0.00 -3.86 8.46; Rh -2.68 -1.53 -8.80; Rh 0.00 3.08 -8.81; Rh 2.68 -1.56 -8.82; C 4.03 0.00 8.46; C 2.36 1.75 8.91; C 2.01 3.11 8.66; C -7.68 2.15 5.16; C 3.70 1.34 8.65; C -2.66 1.92 8.92; C 3.36 -2.31 8.65; Rh -4.02 0.78 -8.80; Rh -2.68 3.09 -8.80; Rh -1.32 -3.87 -8.80; Rh 1.35 -3.87 -8.80; Rh -6.70 2.32 -6.64; Rh 4.01 0.78 -8.81; Rh 6.70 -2.32 -6.64; Rh 2.70 3.10 -8.82; C 2.35 -3.27 8.92; C 5.35 -0.39 8.21; C -4.68 -0.02 8.66; C 4.69 -2.70 8.46; C -4.01 2.32 8.97; C 5.69 -1.75 8.21; C -5.03 1.34 8.92; Rh 5.35 -1.55 -8.80; C -6.37 1.75 8.65; C 7.04 -2.13 8.21; Rh -1.34 -0.79 -10.95; Rh -0.01 1.53 -11.02; Rh 1.36 -0.78 -11.02; Rh -0.01 -3.11 -10.95; Rh -2.66 1.56 -11.02; Rh 2.67 1.56 -11.02; Rh -2.67 -3.09 -10.92; Rh -3.99 -0.78 -10.95; Rh 1.33 3.88 -10.95; Rh -1.34 3.89 -10.95; Rh 4.04 -0.77 -10.95; Rh 2.66 -3.09 -11.02; Rh -5.35 1.52 -11.02"}, "notes_on_the_results": {"doubts": ["In RPBE+D4, at the interface, the program questioned a state or an energy (dispersion_reference_change)."]}, "run_times": ["r²SCAN+rVV10 stresses of the perfect crystal, for its lattice, in our DFT code (1 atoms): 10 s on 16 vCPUs (AMD EPYC).", "relaxations with the learned potential PET-MAD, which propose the guest's sites, 3 runs (108 to 155 atoms): 153 to 186 s each on 16 vCPUs (AMD EPYC, Intel Xeon).", "r²SCAN+rVV10 relaxation in our DFT code, 13 runs (108 to 155 atoms): 190 to 1,939 s each on 8 vCPUs (AMD EPYC, AMD EPYC 9755, Intel Xeon, Intel Xeon 6975P-C, Intel Xeon Platinum 8259CL).", "r²SCAN+rVV10 single point, with a search for lower electronic states, in our DFT code, 2 runs (108 to 155 atoms): 332 to 2,381 s each on 16 vCPUs (AMD EPYC).", "r²SCAN+rVV10 single point, with a search for lower electronic states, in our DFT code, 10 runs (108 to 156 atoms): 34 to 103 s each on one H100.", "rev-vdW-DF2 stresses of the perfect crystal, for its lattice, in our DFT code (1 atoms): 8 s on 16 vCPUs (AMD EPYC).", "rev-vdW-DF2 single point, with a search for lower electronic states, in our DFT code, 4 runs (108 to 156 atoms): 22 to 36 s each on one H100.", "rev-vdW-DF2 single point, with a search for lower electronic states, in our DFT code, 3 runs (108 to 155 atoms): 19 to 27 s each on one H200.", "RPBE+D4 stresses of the perfect crystal, for its lattice, in our DFT code (1 atoms): 10 s on 16 vCPUs (AMD EPYC).", "RPBE+D4 single point, with a search for lower electronic states, in our DFT code, 4 runs (108 to 156 atoms): 22 to 28 s each on one H100.", "RPBE+D4 single point, with a search for lower electronic states, in our DFT code, 3 runs (108 to 155 atoms): 18 to 25 s each on one H200.", "r²SCAN+rVV10 relaxation in our DFT code (155 atoms): 44 s on one H200.", "r²SCAN+rVV10 relaxation in our DFT code, 8 runs (155 to 156 atoms): 19 to 93 s each on one H100.", "r²SCAN+rVV10 single point, with a search for lower electronic states, in our DFT code (155 atoms): 114 s on one H200."]}